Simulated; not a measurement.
{"formula": "Mg8Au2Al", "space_group": "Imm2", "property": "relaxed structure and formation energy", "method": {"name": "r²SCAN", "program": "our DFT code", "known_error": "On alloys and other crystals with few anions or none in our tests, it missed measured formation enthalpies by 0.05 eV per atom and volumes by 1.5% on average. Its competing phases and elements may have used any of our builds. Put on one zero, their energies agreed within 0.13 meV per atom in nine of ten, but about one magnetic run in fifty ended in another state."}, "notes": ["The values with spin–orbit coupling rest on a further run, with no atom moved. All the others leave it out. In our tests on six compounds, our DFT code and VASP differed by 0.01 eV per atom on average in the coupling's effect on the formation energy.", "The hull is built from a list of measured and predicted phases of these elements, in the same method. Most of those were relaxed by a learned potential and then loosely by DFT, which in a few left the potential's cell as it was.", "In our tests the cohesive energies of 22 transition metals missed by 0.4 eV per atom on average, and a compound carries its elements' errors in proportion.", "The states at the Fermi level are averaged over about 0.1 eV.", "A label such as Mg1 counts that element's sites, in the structure's order.", "The formation energy is relative to hcp Mg, fcc Au and fcc Al.", "Our list of phases has no other structure of this formula, so none was compared."], "values": {"formation_energy_eV_per_atom": -0.276, "energy_above_hull_meV_per_atom": 44, "cohesive_energy_eV_per_atom": 2.47, "band_gap_eV": 0.0, "states_at_fermi_level_per_eV_per_atom": 0.29, "unenhanced_sommerfeld_coefficient_mJ_per_K2_per_mol_of_atoms": 0.68, "density_g_per_cm3": 4.7, "volume_Å3_per_atom": 19.77, "magnetic_order": "none", "formation_energy_with_spin_orbit_eV_per_atom": -0.288, "band_gap_with_spin_orbit_eV": 0.0, "states_at_fermi_level_with_spin_orbit_per_eV_per_atom": 0.29, "dimensions_of_bonding": 3, "is_polar": true, "nearest_neighbours_Å": {"Mg–Au": 2.76, "Mg–Al": 2.87, "Mg–Mg": 2.92}, "neighbours": {"Mg1": "8 Mg (2 at 2.95, 2 at 2.98 and 4 at 3.01 Å), 2 Al at 3.10 Å and 4 Au (2 at 3.23 and 2 at 3.44 Å)", "Mg2": "8 Mg (4 at 2.92, 2 at 2.96 and 2 at 2.99 Å), 4 Au (2 at 3.11 and 2 at 3.27 Å) and 2 Al at 3.44 Å", "Mg3": "3 Au (1 at 2.77 and 2 at 2.80 Å), 6 Mg (1 at 2.96, 2 at 3.01 and 3 at 3.05 Å) and 1 Al at 3.01 Å", "Mg4": "2 Au at 2.76 and 2.90 Å, 2 Al at 2.87 Å and 6 Mg at 2.92 to 3.31 Å", "Mg5": "3 Au (1 at 2.90 and 2 at 2.99 Å), 7 Mg at 2.95 to 3.14 Å and 1 Al at 2.96 Å", "Au1 and Au2": "12 Mg at 2.76 to 3.44 Å", "Al": "12 Mg at 2.87 to 3.44 Å [distorted anticuboctahedron]"}, "lowest_mixture_of_other_formulas": [{"formula": "Mg3Au", "space_group": "P6_3cm", "share_of_atoms": 0.727, "formation_energy_eV_per_atom": -0.434, "structure_is_from": "the Materials Project"}, {"formula": "Mg3Al2", "space_group": "P4_132", "share_of_atoms": 0.227, "formation_energy_eV_per_atom": -0.018, "structure_is_from": "OQMD"}, {"formula": "Mg", "share_of_atoms": 0.045}], "energy_above_that_mixture_meV_per_atom": 44}, "structure": {"cell": {"a": 4.616, "b": 6.877, "c": 13.704}, "sites": [["Mg", "2a", 0, 0, 0], ["Mg", "2a", 0, 0, 0.3337], ["Mg", "4d", 0, 0.222, 0.5187], ["Mg", "4d", 0, 0.2408, 0.8194], ["Mg", "4d", 0, 0.2756, 0.1647], ["Au", "2b", 0, 0.5, 0.6651], ["Au", "2b", 0, 0.5, 0.9859], ["Al", "2b", 0, 0.5, 0.3487]], "relaxed_in": "r²SCAN", "before_relaxation": {"source": "a calculated one from the Alexandria database", "space_group": "P1", "cell": {"a": 4.663, "b": 6.628, "c": 8.334, "alpha": 112.95, "beta": 105.49, "gamma": 90.04}, "sites": [["Mg", "1a", 0, 0, 0], ["Mg", "1a", 0.0355, 0.5641, 0.0751], ["Mg", "1a", 0.2055, 0.0675, 0.4121], ["Mg", "1a", 0.3705, 0.8915, 0.7357], ["Mg", "1a", 0.409, 0.3916, 0.8163], ["Mg", "1a", 0.6001, 0.2725, 0.2011], ["Mg", "1a", 0.699, 0.7684, 0.3981], ["Mg", "1a", 0.8156, 0.5048, 0.6312], ["Au", "1a", 0.5349, 0.8203, 0.0739], ["Au", "1a", 0.863, 0.1428, 0.7194], ["Al", "1a", 0.203, 0.4945, 0.4066]]}}, "notes_on_the_results": {"notes": ["DFT reaches this structure both by itself and after a learned potential has taken the relaxation's first steps. No distortion of lower symmetry was looked for, except any that an order of spins or orbitals brings, so the crystal may be unstable against one.", "The crystal's relaxation began in space group P1 with 11 atoms in the primitive cell, and ended within 0.03 Å of the higher symmetry of space group Imm2.", "No moments survive from a start with parallel spins."]}, "run_times": {"relaxation_and_ground_state": ["The learned potential PET-MAD, first guess at the structure, which DFT may not use (11 atoms): 19 s on 4 vCPUs (AMD EPYC).", "Our DFT code, r²SCAN single point, 2 runs (11 atoms, spin-polarised): 34 s (45 k-points) and 38 s (48 k-points) on 4 vCPUs (Intel Xeon).", "Our DFT code, r²SCAN single point, 4 runs (11 atoms, 180 k-points, light settings): from 5 s to 28 s (spin-polarised) on 16 vCPUs, summing to 68 s.", "Our DFT code, r²SCAN relaxation, 5 runs (11 atoms): from 15 s (80 k-points, 5 steps) to 2.4 min (432 k-points, 11 steps) on 16 vCPUs, summing to 6.9 min.", "Our DFT code, r²SCAN single point with band energies (11 atoms, 210 k-points, bands at 514 k-points): 67 s on 16 vCPUs (Intel Xeon).", "Our DFT code, r²SCAN single point with density of states (11 atoms, 112 k-points, 896-point k-mesh for the density of states): 18 s on 16 vCPUs (Intel Xeon).", "Our DFT code, r²SCAN+SOC single point with density of states (11 atoms, 112 k-points, 896-point k-mesh for the density of states): 2.2 min on 16 vCPUs (Intel Xeon).", "Together these used 3.2 vCPU-hours."]}}